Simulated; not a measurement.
{"formula": "NaBiP2S6", "space_group": "P1", "property": "Bader charges", "method": {"name": "r²SCAN, with Bader's analysis of the density", "program": "our DFT code", "known_error": "In our tests on over 100 crystals, our DFT code's and VASP's mean charges of an element differed by 0.01 e in the median, and by about 0.3 e at most, in perchlorates, where our DFT code's match a calculation with all the electrons."}, "notes": ["Sites are numbered by element in the order of the structure's list, and are given only where an element's atoms differ by 0.05 e or more.", "A Bader charge is not an oxidation state: in a salt it's usually smaller, and in an alloy it also counts how the atoms share the space.", "Our own script averages the atoms' charges, and gives any maximum of the density on a bond between two like atoms of a non-metal or metalloid to those atoms.", "The values leave out spin–orbit coupling.", "The remaining notes are on the crystal's structure and ground state.", "Without spin–orbit coupling, the gap in r²SCAN of a compound of Pb, Bi or Po can be far wider than the real one, as it is in PbTe and Bi₂Te₃.", "With spin–orbit coupling a gap in r²SCAN is usually too narrow, so it needn't be nearer the real one than the gap without."], "structure": {"cell": {"a": 6.592, "b": 7.326, "c": 9.441, "alpha": 91.27, "beta": 92.1, "gamma": 90.15}, "sites": [["Na", "1a", 0, 0, 0], ["Na", "1a", 0.083, 0.2262, 0.5101], ["Bi", "1a", 0.4931, 0.7459, 0.4743], ["Bi", "1a", 0.5688, 0.4684, 0.9778], ["P", "1a", 0.0981, 0.4983, 0.1882], ["P", "1a", 0.4792, 0.9852, 0.8183], ["P", "1a", 0.6091, 0.2081, 0.6917], ["P", "1a", 0.9671, 0.717, 0.3248], ["S", "1a", 0.1614, 0.6127, 0.0015], ["S", "1a", 0.1835, 0.9185, 0.3238], ["S", "1a", 0.2343, 0.895, 0.7037], ["S", "1a", 0.3498, 0.4171, 0.3012], ["S", "1a", 0.3957, 0.4087, 0.6976], ["S", "1a", 0.4176, 0.113, 0.0065], ["S", "1a", 0.6607, 0.1021, 0.4969], ["S", "1a", 0.7067, 0.8047, 0.2246], ["S", "1a", 0.7037, 0.7982, 0.8302], ["S", "1a", 0.8579, 0.3017, 0.8033], ["S", "1a", 0.8792, 0.3055, 0.1786], ["S", "1a", 0.9127, 0.6093, 0.513]], "relaxed_in": "r²SCAN", "starting_structure": "a guess, made by putting other elements into another crystal's structure, and relaxing or resizing it with learned potentials"}, "values": {"mean_charges_e": {"Na": 0.88, "Bi": 1.45, "P": 1.32, "S": -0.83}, "charges_of_unlike_sites_e": {"P1": 1.35, "P2": 1.34, "P3": 1.3, "P4": 1.3, "S1": -0.84, "S2": -0.82, "S3": -0.84, "S4": -0.82, "S5": -0.82, "S6": -0.8, "S7": -0.82, "S8": -0.78, "S9": -0.86, "S10": -0.81, "S11": -0.88, "S12": -0.86}, "mean_basin_volumes_Å3": {"Na": 9.8, "Bi": 22.2, "P": 10.9, "S": 29.0}}, "ground_state": {"method": "r²SCAN", "program": "our DFT code", "energy_above_hull_meV_per_atom": 0, "magnetic_order": "none"}, "run_times": {"this_property": ["Our DFT code, r²SCAN single point with Bader charges (20 atoms, 90 k-points): 19 s on 16 vCPUs (Intel Xeon)."]}}